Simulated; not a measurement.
{"title": "A matched pair for the selective deposition of HfO₂: HfCp(NMe₂)₃, with nPrCOOH as the inhibitor, on Cu(111) and on SiO₂", "precursor": "HfCp(NMe₂)₃ [(cyclopentadienyl)tris(dimethylamido)hafnium]", "inhibitor": "nPrCOOH [butanoic acid]", "co-reactant": "H₂O [water]", "series": ["Selective deposition: HfCp(NMe₂)₃ [(cyclopentadienyl)tris(dimethylamido)hafnium], after each inhibitor, on two surfaces. The first is bare Cu(111), and the second is amorphous SiO₂ with 4.1 OH per nm²"], "method": "Plane-wave PAW DFT, on periodic slabs. Learned potentials quenched any glass and proposed the poses and paths, and r²SCAN+rVV10 refined the lowest, so it gives the structures, bond lengths and charges. The other functionals' energies are single points on those structures, with hybrids only where the slab has a gap. A lower pose or path may exist, and only a few sorts of first reaction were searched. On a layer those were up to three sorts at what is left of the surface, and one attack on the inhibitor.", "known_errors": "Such calculations failed our test of whether they predict a measured selectivity. A kinetic rule, which we fixed beforehand, turned their energies into a call of growth on one surface, on the other, or with no selectivity. It was right for 22 of 50 published cases (44%), where always saying “no selectivity” is right for 25. Of the 25 selective cases it got 6 and had 3 backwards, and it called 9 of the other 25 selective. Where all the functionals agreed it was right for 19 of 38. On 24 further cases it got 11, as does that same guess. This tests the slabs, the energies and that rule together, and says nothing of any one energy's accuracy. The simpler comparisons of rates that are given here weren't tested themselves, and neither they nor the methods' agreement should be read as a forecast of whether or where a film grows. Each surface is one small, ideal patch, which is taken to stay as it is. A rate is that of the most reactive site that was found, however scarce, so a face with few such sites can seem as reactive as one with many. Steps, grain boundaries, dirt, later reactions, the precursor's decomposition in the gas and the growth of nuclei are left out, so a ratio of first steps' rates isn't a film's selectivity. This method's transition states missed our check against measurements: r²SCAN+rVV10 put 18 of 19, mostly of small molecules on silicon and metals, lower against the gas than experiments do, and was off by 0.38 eV on average (76% of their mean size, or 3.7 decades in a rate at 250 °C), and rev-vdW-DF2 by 0.30 eV (59%). A second check judged r²SCAN+rVV10's mean errors by pass marks that we fixed beforehand. Its measurements are mostly of small molecules, and its desorptions mostly of weakly bound ones, near 200 K. The 55 free-energy barriers to desorption from metals were 22% off, mostly too high, which passes, but is no better than guessing one value for all (rev-vdW-DF2 was 30% off, mostly too low, and misses). Without Au and Ag r²SCAN+rVV10's error is 32%, which would miss. The 31 on bare oxides and graphite were 18% off, which passes (rev-vdW-DF2 was 29% off, and misses). The 20 prefactors of desorption were 1.5 decades off, mostly too high, which only just passes, but is no better than guessing one value for all. The 16 free-energy barriers to a first reaction on metals were 26% off, mostly too low, which misses (rev-vdW-DF2 was 26% off, mostly too low, and misses). The 14 free-energy barriers to a layer's decomposition on metals were 51% off, mostly too high, which misses, and is no better than guessing one value for all (rev-vdW-DF2 was 50% off, and misses). The worst was four times too high, in a perfect layer that left its fragments no free site, and 3 more layers gave no value. The 10 chances that a precursor reacts at a collision were 4.2 decades off, too high in 8, which misses, and is no better than guessing one value for all (rev-vdW-DF2 was 4.0 decades off, too high in 8, and misses). About half of those references are our estimates from the dose that saturates a face, whereas the calculation is for its best site. The 12 chances that H₂ or CH₄ reacts at a collision with a metal were 1.6 decades off, too high in 12, which passes (rev-vdW-DF2 was 1.0 decades off, too high in 10, and passes). The 43 full layers' densities were 27% off, which misses. On metals the outcome was right for 42 of 43 molecules that react on heating, and 18 of 27 that leave whole, which misses. Another 5 of its slowest cases hadn't ended. No rate was checked for a precursor of Mo, Ru or Hf, on a native oxide, or for any precursor on a layer. The SiO₂ slab isn't in its lowest form. The values here count from the slab as it was prepared, unless they say otherwise.", "definitions": "Energies are electronic ones, in eV, with no zero-point term. A binding energy, a top and a reaction energy count from the surface and the molecule apart, and are negative where they lie lower. A reaction's top is its highest saddle, or what stands in for one, and its products may lie higher still. Its barrier is that top above the whole molecule's bound state, as it's given. No barrier was searched between that state and the gas or a path's start, so the desorption barrier is taken as the binding's size. A reaction's values are those of the site where its path was followed, and its product may lie lower at another. A table of the fastest reaction's rates takes each method's own fastest at each temperature. But on a layer each reaction's way in from the gas was followed too, and gives the top where it's the harder step. A layer's loss counts from the intact layer, with any co-reactant apart. It's that of one of the better-held molecules, so a weaker one may go sooner, and the last ones later. A method that has no value for it is given r²SCAN+rVV10's in the fates. Those and the uptakes are a freshly dosed layer's, before any co-reactant. A star marks what is bound to the surface, and ·H a molecule or ligand that has taken up a hydrogen.", "rates": {"about": "Rates are by transition-state theory, from each named method's energies on r²SCAN+rVV10's structures, with a value for each temperature. The spread is the range of the methods' logarithms. rev-vdW-DF2 and optB88-vdW are close kin, so their agreement shows little. Gases are ideal, with their translation, rigid rotation, symmetry number and spin. Calculated vibrations are r²SCAN+rVV10's harmonic ones, of the whole molecule and of the surface's light atoms that it engages. A small imaginary one counts as real, and any under 50 cm⁻¹ is raised to that. Estimated vibrations come from a rule of ours, which turns a gas's rigid motions into soft vibrations and is fitted to calculated ones, so their prefactors are only typical ones. On 919 calculated states, most of them outside that fit, it misses the free energy's thermal part by 12% on average (about 13-fold in a rate at 280 °C), and by far more with bulky ligands, so it's shifted to match a like calculated state where there is one. For a bulky precursor that is bonded or reacting on an insulator's layer, that shift instead comes from fits of ours to how tightly its structure is held, made on about 4,000 calculated states. With each face left out in turn, they miss those states' thermal part by 5% on average (about threefold in a rate at 250 °C). They're less sure in the most crowded states, and at a top that is no saddle. On a conductor's layer the same fits are used, and are less sure, since they were made on insulators. They're corrected there by half of their mean miss on the clean face, for that precursor or else for others. Every site is taken to cover 0.2 nm², to match the calculated one, to ignore its neighbours and to trap each molecule that strikes it while it's empty. Desorption follows from that by detailed balance. “At once” marks a constant over kT/h, about 10¹³ s⁻¹, where this theory fails and no spread is given. A reaction's rate is how fast an unreacted site is converted for good, if that were its only reaction. A product can fall back until its by-product leaves, or until a further step uses it up, which is assumed to take a second. Only the time that a site spends unreacted is counted, so a rate can exceed that step's. A layer's group that leaves as a molecule counts as lost only once it's in the gas. An H atom that splits off an arriving molecule on a metal is assumed not to return. The rate includes the wait for a molecule, so it can't exceed the collisions, and methods that all reach that limit may still differ on the barrier. Tunnelling, other conformers and a weakly bound molecule's free gliding are left out, so the spread isn't the whole error. These are single steps on an ideal face, and not rates of growth.", "celsius": [150, 250, 350], "pressures_Pa": {"precursor": 10, "inhibitor": 100, "co-reactant": 100}}, "surfaces": {"Cu(111)": {"is": "bare Cu(111)", "work_function_eV": {"r²SCAN+rVV10": 4.93}}, "SiO₂": {"is": "amorphous SiO₂ with 4.1 OH per nm²", "note": "This is one patch of 1.5 nm² of one glass, whose sites differ from each other and from other patches'. It has strained small rings, and hollows about 5 Å deep.", "slab's_band_edges_from_the_vacuum_eV": {"r²SCAN+rVV10": {"highest_filled": -8.15, "lowest_empty": -1.93}, "HSE06-D3(BJ)": {"highest_filled": -9.09, "lowest_empty": -1.75}}}}, "precursor_on_the_clean_surfaces": {"Cu(111)": {"cell": "0.88 nm², 64 atoms before the gas, 4×4 k-points and 510 eV", "doubts": ["Some of these results are doubtful; see the notes after them."], "whole_molecule": {"held_by": "3 bonds between its N and the face's Cu and 3 bonds between its Hf and the face's Cu", "shortest_distances_Å": {"its N to the face's Cu": 2.24, "its Hf to the face's Cu": 3.09}, "its_most_stretched_bond": "Hf–N, by 4%", "bader_charge_of_the_bound_molecule_e": 0.0, "binding_energy_eV": {"r²SCAN+rVV10": -1.37, "rev-vdW-DF2": -0.8, "optB88-vdW": -1.01, "spread": "0.57 eV (42%)"}, "vibrations": "calculated", "desorption": {"log10_prefactor_per_second_at_250_C": 21.4, "log10_rate_constant_per_second": {"r²SCAN+rVV10": [5.9, 8.9, 10.8], "rev-vdW-DF2": [12.6, "at once", "at once"], "optB88-vdW": [10.1, 12.3, "at once"], "spread": [6.7, null, null]}}}, "fastest_reaction_by_r²SCAN+rVV10_at_250_C": {"equation": "HfCp(NMe₂)₃ → C₁₁H₂₂HfN₃* + H*, by C–H scission", "doubts": ["Some of these results are doubtful; see the notes after them."], "sort": "scission of one of its C–H bonds", "lengths_at_its_top_Å": {"C–H, parting": 1.83}, "bader_charge_of_the_gas's_atoms_at_its_end_e": 0.03, "reaction_energy_eV": {"r²SCAN+rVV10": -0.87, "rev-vdW-DF2": -0.5, "optB88-vdW": -0.7, "spread": "0.37 eV (43%)"}, "vibrations": "calculated", "log10_prefactor_per_second_at_250_C": 15.0, "notes_on_the_results": {"doubts": ["By r²SCAN+rVV10 at 250 °C its H could return within a second, so its rate holds only if that H is carried off."]}}, "other_reactions": [{"equation": "HfCp(NMe₂)₃ → Hf(C₅H₅)(NMe₂)₂* + NMe₂*", "doubts": ["Some of these results are doubtful; see the notes after them."], "r²SCAN+rVV10": {"reaction_energy_eV": -1.3}, "notes_on_the_results": {"doubts": ["At 250 °C its product mostly falls back.", "On its path the molecule comes near its periodic image, so the values include that contact."]}}, {"equation": "HfCp(NMe₂)₃ → Hf(NMe₂)₃* + C₅H₅*", "doubts": ["Some of these results are doubtful; see the notes after them."], "r²SCAN+rVV10": {"reaction_energy_eV": -1.75}, "notes_on_the_results": {"doubts": ["Another proposed path, which might be lower, came to nothing in DFT.", "On its path the molecule comes near its periodic image, so the values include that contact.", "Its reaction energy is that of a lower form of the product, to which no way was calculated."]}}], "notes_on_the_results": {"doubts": ["The bound molecule comes within 2.3 Å of its periodic image, so its energy includes that contact."]}}, "SiO₂": {"cell": "1.45 nm², 101 atoms before the gas, 1×1 k-points and 540 eV", "doubts": ["Some of these results are doubtful; see the notes after them."], "whole_molecule": {"held_by": "1 hydrogen bond between its N and the face's H", "shortest_distances_Å": {"its N to the face's H": 1.6}, "its_most_stretched_bond": "Hf–N, by 5%", "bader_charge_of_the_bound_molecule_e": 0.15, "binding_energy_eV": {"r²SCAN+rVV10": -1.3, "rev-vdW-DF2": -1.15, "optB88-vdW": -1.51, "HSE06-D3(BJ)": -1.37, "ωB97M-V": -1.32, "spread": "0.36 eV (28%)"}, "vibrations": "calculated", "desorption": {"log10_prefactor_per_second_at_250_C": 20.6, "log10_rate_constant_per_second": {"r²SCAN+rVV10": [6.2, 9.0, 10.9], "rev-vdW-DF2": [8.0, 10.4, 12.0], "optB88-vdW": [3.7, 6.9, 9.1], "HSE06-D3(BJ)": [5.4, 8.3, 10.3], "ωB97M-V": [6.0, 8.8, 10.7], "spread": [4.3, 3.5, 2.9]}}}, "fastest_reaction_by_r²SCAN+rVV10_at_250_C": {"equation": "O–H* + HfCp(NMe₂)₃ → O–Hf(C₅H₅)(NMe₂)₂* + HNMe₂", "sort": "exchange of its NMe₂ with the face's O–H", "lengths_at_its_top_Å": {"O–H, parting": 1.85, "H–N, forming": 1.02, "Hf–O, forming": 2.92}, "reaction_energy_with_the_by_product_in_the_gas_eV": {"r²SCAN+rVV10": -1.74, "rev-vdW-DF2": -1.66, "optB88-vdW": -1.95, "HSE06-D3(BJ)": -1.9, "ωB97M-V": -1.85, "spread": "0.29 eV (17%)"}, "desorption_barrier_of_the_by_product_eV": {"r²SCAN+rVV10": 0.58, "rev-vdW-DF2": 0.46, "optB88-vdW": 0.57, "HSE06-D3(BJ)": 0.44, "ωB97M-V": 0.62, "spread": "0.18 eV (31%)"}, "vibrations": "calculated"}, "other_reactions": [{"equation": "O–H* + HfCp(NMe₂)₃ → O–Hf(NMe₂)₃* + CpH", "doubts": ["Some of these results are doubtful; see the notes after them."], "r²SCAN+rVV10": {"reaction_energy_with_the_by_product_in_the_gas_eV": -0.67}, "notes_on_the_results": {"doubts": ["Another proposed path, which might be lower, came to nothing in DFT."]}}], "notes_on_the_results": {"doubts": ["One of its paths starts from a minimum at about -1.8 eV in r²SCAN+rVV10, which lies below the bound molecule but wasn't counted as whole. A molecule that settles there is held more firmly, and may face higher barriers, than is given."]}}}, "inhibitor_on_the_clean_surfaces": {"Cu(111)": {"cell": "0.88 nm², 64 atoms before the gas, 4×4 k-points and 540 eV", "whole_molecule": {"held_by": "1 bond between its O and the face's Cu", "shortest_distances_Å": {"its O to the face's Cu": 2.07}, "bader_charge_of_the_bound_molecule_e": -0.05, "binding_energy_eV": {"r²SCAN+rVV10": -0.82, "rev-vdW-DF2": -0.58, "optB88-vdW": -0.69, "spread": "0.24 eV (29%)"}, "vibrations": "calculated", "desorption": {"log10_prefactor_per_second_at_250_C": 16.8, "log10_rate_constant_per_second": {"r²SCAN+rVV10": [7.9, 9.7, 10.8], "rev-vdW-DF2": [10.8, 11.9, 12.7], "optB88-vdW": [9.5, 10.9, 11.9], "spread": [2.9, 2.2, 1.9]}}}, "fastest_reaction_by_r²SCAN+rVV10_at_250_C": {"equation": "nPrCOOH → C₄H₇O₂* + H*, by O–H scission", "doubts": ["Some of these results are doubtful; see the notes after them."], "sort": "scission of its O–H bond", "lengths_at_its_top_Å": {"O–H, parting": 1.47}, "bader_charge_of_the_gas's_atoms_at_its_end_e": -0.96, "reaction_energy_eV": {"r²SCAN+rVV10": -1.3, "rev-vdW-DF2": -0.83, "optB88-vdW": -0.94, "spread": "0.47 eV (36%)"}, "vibrations": "calculated", "log10_prefactor_per_second_at_250_C": 12.8, "notes_on_the_results": {"doubts": ["By r²SCAN+rVV10 at 250 °C its H could return within a second, so its rate holds only if that H is carried off.", "Its reaction energy is that of a lower form of the product, to which no way was calculated."]}}, "other_reactions": [{"equation": "nPrCOOH → C₄H₇O₂* + H*, by C–H scission", "doubts": ["Some of these results are doubtful; see the notes after them."], "r²SCAN+rVV10": {"reaction_energy_eV": -0.32}, "notes_on_the_results": {"doubts": ["Its reaction energy is that of a lower form of the product, to which no way was calculated."]}}]}, "SiO₂": {"cell": "1.45 nm², 101 atoms before the gas, 1×1 k-points and 540 eV", "whole_molecule": {"held_by": "2 hydrogen bonds between its O and the face's H and 1 hydrogen bond between its H and the face's O", "shortest_distances_Å": {"its O to the face's H": 1.76, "its H to the face's O": 1.81}, "bader_charge_of_the_bound_molecule_e": 0.03, "binding_energy_eV": {"r²SCAN+rVV10": -1.33, "rev-vdW-DF2": -1.25, "optB88-vdW": -1.48, "HSE06-D3(BJ)": -1.36, "ωB97M-V": -1.31, "spread": "0.23 eV (17%)"}, "vibrations": "calculated", "desorption": {"log10_prefactor_per_second_at_250_C": 18.6, "log10_rate_constant_per_second": {"r²SCAN+rVV10": [3.9, 6.7, 8.6], "rev-vdW-DF2": [4.9, 7.5, 9.3], "optB88-vdW": [2.1, 5.2, 7.4], "HSE06-D3(BJ)": [3.5, 6.4, 8.4], "ωB97M-V": [4.1, 6.9, 8.8], "spread": [2.8, 2.3, 1.9]}}}, "fastest_reaction_by_r²SCAN+rVV10_at_250_C": {"equation": "OH* + nPrCOOH → C₄H₇O₂* + H₂O", "sort": "condensation of its O–H with the face's O–H group", "lengths_at_its_top_Å": {"O–H, parting": 1.15, "Si–O, parting": 1.78, "H–O, forming": 1.24, "Si–O, forming": 1.83}, "reaction_energy_with_the_by_product_in_the_gas_eV": {"r²SCAN+rVV10": -0.08, "rev-vdW-DF2": -0.03, "optB88-vdW": -0.2, "HSE06-D3(BJ)": -0.11, "ωB97M-V": -0.15, "spread": "0.17 eV"}, "the_same_with_the_product_settled_to_a_lower_form_which_the_rates_do_not_use_eV": {"r²SCAN+rVV10": -0.32, "rev-vdW-DF2": -0.32, "optB88-vdW": -0.47, "HSE06-D3(BJ)": -0.39, "ωB97M-V": -0.36, "spread": "0.15 eV (47%)"}, "desorption_barrier_of_the_by_product_eV": {"r²SCAN+rVV10": 0.62, "rev-vdW-DF2": 0.61, "optB88-vdW": 0.65, "HSE06-D3(BJ)": 0.62, "ωB97M-V": 0.54, "spread": "0.11 eV (18%)"}, "vibrations": "calculated", "log10_prefactor_per_second_at_250_C": 12.6}, "other_reactions": [{"equation": "nPrCOOH → C₄H₇O₂* + H*, by O–H scission, opening one of the face's Si–O bonds", "r²SCAN+rVV10": {"reaction_energy_eV": -0.87}, "notes_on_the_results": {"doubts": ["At 250 °C its product mostly falls back."]}}]}}, "inhibitor_layers": {"Cu(111)": {"form": "a layer of C₄H₇O₂ from nPrCOOH, held by O–Cu bonds (nPrCOOH → C₄H₇O₂* + ½ H₂)", "molecules_in_the_cell": 9, "molecules_per_nm2": 6.1, "height_Å": 6.7, "bonds_to_the_face": {"O–Cu": {"for_each_molecule": 2.4, "mean_Å": 2.04}}, "share_of_the_face_hidden_from_above": 1.0, "widest_opening_from_above_Å": 0.2, "widest_opening_with_one_missing_Å": 2.0, "energy_of_adding_the_first_eV": {"r²SCAN+rVV10": -0.94, "rev-vdW-DF2": -0.63, "optB88-vdW": -0.78, "spread": "0.31 eV (33%)"}, "loss_by_heat": {"equation": "C₄H₇O₂* → C₄H₇O* + O*", "doubts": ["An acid's layer on a metal may also decompose by C–H scission, which wasn't searched, and so may go far sooner than this.", "Some of these results are doubtful; see the notes after them."], "reaction_energy_eV": {"r²SCAN+rVV10": 1.77, "rev-vdW-DF2": 1.84, "optB88-vdW": 1.86, "spread": "0.09 eV (5%)"}, "vibrations": "calculated and estimated", "notes_on_the_results": {"doubts": ["By r²SCAN+rVV10 at 250 °C its product mostly falls back, so its rate of crossing is an upper limit on its decomposing by this path.", "In C₄H₇O₂* → C₄H₇O* + O* nothing was followed to the gas. Its products lie where the path ended, which may be far above their lowest places. So the molecule may decompose nearly as fast as it crosses that top."]}}, "loss_by_H₂O": {"equation": "C₄H₇O₂* + H₂O → nPrCOOH + OH*", "doubts": ["Some of these results are doubtful; see the notes after them."], "reaction_energy_with_the_by_product_in_the_gas_eV": {"r²SCAN+rVV10": 0.94, "rev-vdW-DF2": 0.73, "optB88-vdW": 0.97, "spread": "0.24 eV (26%)"}, "the_same_with_the_product_settled_to_a_lower_form_which_the_rates_do_not_use_eV": {"r²SCAN+rVV10": 0.47, "rev-vdW-DF2": 0.22, "optB88-vdW": 0.45, "spread": "0.25 eV (53%)"}, "vibrations": "calculated", "log10_rate_per_molecule_per_second": {"r²SCAN+rVV10": [-3.3, -2.0, -1.4], "rev-vdW-DF2": [-3.6, -2.5, -1.8], "optB88-vdW": [-3.6, -2.4, -1.6], "spread": [0.3, 0.5, 0.4]}, "notes_on_the_results": {"doubts": ["A stretch of its way has no located saddle, and a higher one may lie there.", "A path with a saddle 0.20 eV lower was passed over, for its poorer product or its other stages.", "This is of H₂O's binding. The face has rearranged under the bound molecule, in that 1 of its Cu–O bonds parted. The binding includes that, and no barrier to it was searched for."]}}}, "SiO₂": {"form": "a layer of C₄H₇O₂ from nPrCOOH, held by O–Si bonds, in place of some of the face's OH (nPrCOOH + OH* → C₄H₇O₂* + H₂O)", "molecules_in_the_cell": 5, "molecules_per_nm2": 3.4, "height_Å": 3.8, "bonds_to_the_face": {"O–Si": {"for_each_molecule": 1.0, "mean_Å": 1.64}}, "hydrogen_bonds": {"the face's O–H to its O": {"for_each_molecule": 0.2, "mean_Å": 1.76}}, "share_of_the_face_hidden_from_above": 0.82, "widest_opening_from_above_Å": 2.8, "widest_opening_with_one_missing_Å": 3.6, "face's_protons_left_in_the_cell": {"O–H": 1}, "energy_of_adding_the_first_eV": {"r²SCAN+rVV10": -0.29, "rev-vdW-DF2": -0.31, "optB88-vdW": -0.46, "HSE06-D3(BJ)": -0.38, "ωB97M-V": -0.34, "spread": "0.17 eV (59%)"}, "loss_by_heat": {"equation": "C₄H₇O₂* + H* → C₃H₈ + CO₂*", "doubts": ["The step C₄H₇O₂* + H* → nPrCOOH uses up a cell's 1 remaining acidic H, so by itself it can take at most 1 of its 5 molecules, and only thins the layer.", "The step C₄H₇O₂* + H* → C₃H₈ + CO₂* uses up a cell's 1 remaining acidic H, so by itself it can take at most 1 of its 5 molecules, and only thins the layer.", "Some of these results are doubtful; see the notes after them."], "reaction_energy_with_the_by_product_in_the_gas_eV": {"r²SCAN+rVV10": 1.91, "rev-vdW-DF2": 1.82, "optB88-vdW": 1.98, "HSE06-D3(BJ)": 1.92, "ωB97M-V": 1.94, "spread": "0.16 eV (8%)"}, "vibrations": "estimated", "notes_on_the_results": {"doubts": ["A stretch of its way has no located saddle, and a higher one may lie there.", "The layer is crowded, in that its weakest molecule gains 0.3 eV less than a lone one in r²SCAN+rVV10. Any one molecule's loss can relieve that, so a fast loss may only thin the layer."]}}, "loss_by_H₂O": {"equation": "C₄H₇O₂* + H₂O → nPrCOOH + OH*", "doubts": ["Some of these results are doubtful; see the notes after them."], "reaction_energy_with_the_by_product_in_the_gas_eV": {"r²SCAN+rVV10": 0.35, "rev-vdW-DF2": 0.31, "optB88-vdW": 0.56, "HSE06-D3(BJ)": 0.37, "ωB97M-V": 0.47, "spread": "0.25 eV (71%)"}, "the_same_with_the_product_settled_to_a_lower_form_which_the_rates_do_not_use_eV": {"r²SCAN+rVV10": 0.15, "rev-vdW-DF2": 0.13, "optB88-vdW": 0.38, "HSE06-D3(BJ)": 0.17, "ωB97M-V": 0.25, "spread": "0.25 eV (167%)"}, "vibrations": "calculated", "log10_rate_per_molecule_per_second": {"r²SCAN+rVV10": [-3.8, -2.8, -2.1], "rev-vdW-DF2": [-4.3, -3.2, -2.5], "optB88-vdW": [-3.9, -2.9, -2.2], "HSE06-D3(BJ)": [-5.5, -4.2, -3.3], "ωB97M-V": [-4.6, -3.5, -2.7], "spread": [1.7, 1.4, 1.2]}, "notes_on_the_results": {"doubts": ["A stretch of its way has no located saddle, and a higher one may lie there.", "The layer is crowded, in that its weakest molecule gains 0.3 eV less than a lone one in r²SCAN+rVV10. Any one molecule's loss can relieve that, so a fast loss may only thin the layer."]}}}}, "precursor_on_a_full_layer": {"Cu(111)": {"cell": "1.48 nm², with 225 atoms in the slab and its layer, 2×2 k-points and a cutoff of 540 eV", "not_searched": ["The clean face's reaction HfCp(NMe₂)₃ → Hf(NMe₂)₃* + C₅H₅* wasn't searched here."], "whole_molecule": {"held_by": "no bond or hydrogen bond, going by distances", "shortest_distances_Å": {"its H to an inhibitor's H": 2.21}, "height_of_its_Hf_above_the_undisturbed_layer's_highest_heavy_atom_Å": 3.9, "bader_charge_of_the_bound_molecule_e": 0.01, "binding_energy_eV": {"r²SCAN+rVV10": -0.55, "rev-vdW-DF2": -0.48, "optB88-vdW": -0.75, "spread": "0.27 eV (49%)"}, "vibrations": "estimated", "desorption": {"log10_rate_constant_per_second": {"r²SCAN+rVV10": ["at once", "at once", "at once"], "rev-vdW-DF2": ["at once", "at once", "at once"], "optB88-vdW": [11.5, 13.0, "at once"]}}}}, "SiO₂": {"cell": "1.45 nm², with 156 atoms in the slab and its layer, 1×1 k-points and a cutoff of 540 eV", "not_searched": ["The clean face's reaction O–H* + HfCp(NMe₂)₃ → O–Hf(NMe₂)₃* + CpH wasn't searched here."], "whole_molecule": {"held_by": "no bond or hydrogen bond, going by distances", "shortest_distances_Å": {"its H to an inhibitor's H": 2.05}, "height_of_its_Hf_above_the_undisturbed_layer's_highest_heavy_atom_Å": 0.1, "bader_charge_of_the_bound_molecule_e": 0.02, "binding_energy_eV": {"r²SCAN+rVV10": -0.84, "rev-vdW-DF2": -0.79, "optB88-vdW": -1.2, "HSE06-D3(BJ)": -0.9, "ωB97M-V": -0.97, "spread": "0.41 eV (49%)"}, "vibrations": "estimated", "desorption": {"log10_prefactor_per_second_at_250_C": 19.1, "log10_rate_constant_per_second": {"r²SCAN+rVV10": [10.4, 12.1, "at once"], "rev-vdW-DF2": [11.1, 12.6, "at once"], "optB88-vdW": [6.2, 8.7, 10.3], "HSE06-D3(BJ)": [9.8, 11.6, 12.8], "ωB97M-V": [8.9, 10.8, 12.2], "spread": [4.9, 3.9, null]}}}}}, "precursor_on_a_layer_with_one_molecule_missing": {"Cu(111)": {"cell": "1.48 nm², with 212 atoms in the slab and its layer, 2×2 k-points and a cutoff of 540 eV", "not_searched": ["The clean face's reaction HfCp(NMe₂)₃ → Hf(NMe₂)₃* + C₅H₅* wasn't searched here."], "whole_molecule": {"held_by": "no bond or hydrogen bond, going by distances", "shortest_distances_Å": {"its H to an inhibitor's H": 2.22}, "height_of_its_Hf_above_the_undisturbed_layer's_highest_heavy_atom_Å": 3.2, "bader_charge_of_the_bound_molecule_e": 0.01, "binding_energy_eV": {"r²SCAN+rVV10": -0.61, "rev-vdW-DF2": -0.52, "optB88-vdW": -0.83, "spread": "0.31 eV (51%)"}, "vibrations": "estimated", "desorption": {"log10_rate_constant_per_second": {"r²SCAN+rVV10": ["at once", "at once", "at once"], "rev-vdW-DF2": ["at once", "at once", "at once"], "optB88-vdW": [10.5, 12.2, "at once"]}}}, "fastest_reaction_by_r²SCAN+rVV10_at_250_C": {"equation": "HfCp(NMe₂)₃ → C₁₁H₂₂HfN₃* + H*, by C–H scission", "doubts": ["Its way in between the inhibitors wasn't followed all the way from the gas, and may have a higher point.", "Some of these results are doubtful; see the notes after them."], "sort": "scission of one of its C–H bonds", "lengths_at_its_top_Å": {"C–H, parting": 1.88}, "vibrations": "estimated", "log10_prefactor_per_second_at_250_C": 9.8, "notes_on_the_results": {"doubts": ["Its saddle wasn't followed down to the reactants and the products.", "Its product has a HfC₁₁H₂₂N₃ with no bond to the face or the layer. Whether that would stay wasn't calculated.", "The search moved inhibitors by up to 1.7 Å across the face, and the energies include that. No barrier to those moves was calculated, so the layer may block more than this shows."]}}, "other_reactions": [{"equation": "HfCp(NMe₂)₃ → Hf(C₅H₅)(NMe₂)₂* + NMe₂*", "doubts": ["Its way in between the inhibitors wasn't followed all the way from the gas, and may have a higher point.", "Some of these results are doubtful; see the notes after them."], "notes_on_the_results": {"doubts": ["At 250 °C its product mostly falls back.", "Its saddle wasn't followed down to the reactants and the products.", "The search drew one of the face's own Cu atoms 5.4 Å up, and the energies include that. No barrier to that was calculated.", "The search drew one of the face's own Cu atoms 5.3 Å up in the products, and the energies include that. No barrier to that was calculated."]}}]}, "SiO₂": {"cell": "1.45 nm², with 145 atoms in the slab and its layer, 1×1 k-points and a cutoff of 540 eV", "not_searched": ["The clean face's reaction O–H* + HfCp(NMe₂)₃ → O–Hf(NMe₂)₃* + CpH wasn't searched here."], "whole_molecule": {"held_by": "hydrogen bonding of its N to the face's H", "shortest_distances_Å": {"its N to the face's H": 1.58}, "height_of_its_Hf_above_the_undisturbed_layer's_highest_heavy_atom_Å": 0.5, "bader_charge_of_the_bound_molecule_e": 0.14, "binding_energy_eV": {"r²SCAN+rVV10": -1.21, "rev-vdW-DF2": -1.1, "optB88-vdW": -1.55, "HSE06-D3(BJ)": -1.2, "ωB97M-V": -1.31, "spread": "0.45 eV (37%)"}, "vibrations": "estimated", "desorption": {"log10_prefactor_per_second_at_250_C": 19.1, "log10_rate_constant_per_second": {"r²SCAN+rVV10": [6.0, 8.5, 10.2], "rev-vdW-DF2": [7.3, 9.6, 11.1], "optB88-vdW": [2.0, 5.3, 7.5], "HSE06-D3(BJ)": [6.1, 8.6, 10.3], "ωB97M-V": [4.8, 7.6, 9.4], "spread": [5.3, 4.3, 3.6]}}}, "other_reactions": [{"equation": "[C₄H₇O₂]* + HfCp(NMe₂)₃ → NMe₂* + [C₄H₇O₂]Hf(C₅H₅)(NMe₂)₂, where the inhibitor's group is in square brackets", "doubts": ["Some of these results are doubtful; see the notes after them."], "r²SCAN+rVV10": {"reaction_energy_with_the_by_product_in_the_gas_eV": -0.49}, "notes_on_the_results": {"doubts": ["Its saddle wasn't followed down to the reactants and the products.", "At its path's end the by-product is still bonded to a five-fold atom, so that is only an intermediate, and a higher saddle may follow.", "Other bonds changed too, or an inhibitor was pushed up, and the energies include that."]}}]}}, "comparison": {"about": "These are calculated steps on ideal slabs, and no forecast of whether or where a film grows, even where the methods agree. A rule that we built on such steps called 22 of 50 published cases of selective deposition rightly (44%), where always saying “no selectivity” gets 25. What follows comes from the same states as the rates above. The precursor's uptake is how often an empty site gains it for at least a second. Where the bound molecule stays that long, every collision is assumed to count, less any that a calculated saddle before that state turns back. Otherwise it's the collisions times the chance of its likeliest reaction that leaves its central atom there. It has a range where a product can fall back or carry that atom off, or where the whole molecule, if it ignored its neighbours, would fill most sites but leaves within a second, as the further step that uses that state up takes a second or no time. Where r²SCAN+rVV10 has a by-product leave within that second, its calculated exit is the further step, and gives no range. By our own criterion the inhibitor stays where a lone molecule takes the layer's form within 100 s at 100 Pa, and then can't return to the gas within a second. A form that loses an H to a metal, or an acidic one to a bare metallic nitride's N or a metal's adsorbed O (whose hop to the metal is assumed), stays instead unless it's over 0.2 eV uphill in free energy, with that H adsorbed or gone as H₂ at 0.1 Pa, and always where we lack the H's energy. The layer is then taken to be complete, unless heat removes one of its molecules, or takes one over the top of a scission on a metal (other than a β hydrogen's), within a second, which may only thin it, and the precursor then has no rate. Nor has it where a form that wouldn't last crosses such a top, or loses one of two fragments other than H, sooner than it returns to the gas. Otherwise, where no form stays the surface is taken to be clean, though a few molecules may still break there, and where only another form does, whose layer wasn't calculated, the precursor has no rate. A layer is full by our own cut-off on what a further molecule gains, and a missing molecule's site is as it was before the inhibitor came. Further bonds, cross-links and reactions of a molecule's leftover ligands are left out, and only a few sorts of loss were searched. A form that has given off a by-product is assumed not to return, though on a hydroxylated oxide it might, by taking a neighbouring OH's proton.", "the_inhibitor's_fate": {"Cu(111)": {"note": "These leave out a possible way of decomposing, which wasn't searched.", "r²SCAN+rVV10": ["stays", "stays", "stays but may not fill its layer"], "rev-vdW-DF2": ["stays but may not fill its layer", "stays but may not fill its layer", "stays but may not fill its layer"], "optB88-vdW": ["stays but may not fill its layer", "stays but may not fill its layer", "stays but may not fill its layer"]}, "SiO₂": {"r²SCAN+rVV10": ["stays", "stays unless it decomposes", "stays unless it decomposes"], "rev-vdW-DF2": ["stays unless it decomposes", "stays unless it decomposes", "stays unless it decomposes"], "optB88-vdW": ["stays", "stays unless it decomposes", "stays unless it decomposes"], "HSE06-D3(BJ)": ["stays", "stays unless it decomposes", "stays unless it decomposes"], "ωB97M-V": ["stays", "stays unless it decomposes", "stays unless it decomposes"]}}, "log10_of_the_precursor's_uptake_on_Cu(111)_over_that_on_SiO₂": {"without the inhibitor": {"r²SCAN+rVV10": [0.0, -0.1, -0.8], "rev-vdW-DF2": [-1.6, -2.5, -3.1], "optB88-vdW": [-0.1, -0.8, -1.6], "spread": [1.6, 2.4, 2.3]}}, "at_250_C": {"the inhibitor": "By r²SCAN+rVV10, on Cu(111) the inhibitor stays, and on SiO₂ it stays unless it decomposes. On Cu(111) the layer's form lasts only if the H that it loses is carried off. On Cu(111) H₂O removes a better-held molecule of the layer in very roughly 10^2 s (C₄H₇O₂* + H₂O → nPrCOOH + OH*, +0.9 eV). What that leaves can differ from the calculated gap. On Cu(111) the layer may decompose far sooner than calculated, by a scission that wasn't searched. On SiO₂ H₂O removes a better-held molecule of the layer in very roughly 10^3 s (C₄H₇O₂* + H₂O → nPrCOOH + OH*, +0.4 eV). What that leaves can differ from the calculated gap. On SiO₂ no path was found for a loss by heat (C₄H₇O₂* + H* → nPrCOOH), but its energy is only +1.6 eV, so heat may thin the layer.", "without the inhibitor": "By r²SCAN+rVV10, on Cu(111) the precursor is taken up by reacting (HfCp(NMe₂)₃ → C₁₁H₂₂HfN₃* + H*, by C–H scission), at about 10^4 s⁻¹. On Cu(111) that holds only if the H that it loses doesn't return, which is unlikely unless it reacts further, as the step is uphill in free energy even with that H gone as H₂. On SiO₂ the precursor is taken up by reacting (O–H* + HfCp(NMe₂)₃ → O–Hf(C₅H₅)(NMe₂)₂* + HNMe₂), at about 10^4 s⁻¹. Its calculated uptake is within tenfold on the two by r²SCAN+rVV10 and optB88-vdW, but at least tenfold faster on SiO₂ by rev-vdW-DF2. It's over 1 s⁻¹ on both by all 3 methods."}}, "run_times": {"about": "Measured hours of all the calculations that this pair draws on, most of which other records share. A card is a GPU.", "programs": ["dft", "dft", "PET-MAD-S 1.6.0", "dft-python", "simple-dftd3 1.7"], "r²SCAN+rVV10": {"core_hours": 2654.09, "card_hours": 0.39}, "rev-vdW-DF2": {"core_hours": 322.28}, "optB88-vdW": {"core_hours": 463.38}, "HSE06-D3(BJ)": {"core_hours": 70.05, "card_hours": 0.1}, "ωB97M-V": {"core_hours": 233.32, "card_hours": 0.21}, "searches, and other runs": {"core_hours": 1556.39, "card_hours": 0.33}}}